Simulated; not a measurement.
{"formula": "BaSb2B2O7", "space_group": "R32", "property": "large polarons", "method": {"name": "r²SCAN, by Fröhlich's model and Feynman's solution of it, from the band masses, the Born charges and the vibrations at Γ", "program": "dft", "known_error": "In our tests on six simple semiconductors and halides, the electrons' coupling lay within 20% of the value that follows from measurements in five (listed by Devreese, arXiv:cond-mat/0004497) and was half of it in CuCl (whose measured phonon we took from memory), and holes, edges of d or f bands and compounds of Pb, Bi or Po weren't tested."}, "notes": ["Spin–orbit coupling is left out. Where an edge is made of the levels of Sb, other than s levels, it can change that carrier's mass severalfold, and the other values change with the mass.", "Masses are in electron masses, at the polar phonons' energy from each band edge, and α is the Fröhlich coupling. The model leaves out short-range forces, which can trap a carrier whatever its α.", "Here k is in the reciprocal vectors of the cell that is given.", "The remaining notes are on the crystal's structure and ground state.", "The gap in r²SCAN is typically 20 to 30% too narrow, by our tests."], "values": {"electron_frohlich_coupling": 3.95, "electron_polaron_binding_meV": 162, "electron_polaron_mass_m_e": null, "hole_frohlich_coupling": 4.01, "hole_polaron_binding_meV": 174, "hole_polaron_mass_m_e": 3.2, "mean_longitudinal_polar_phonon_meV": 41}, "structure": {"cell": {"a": 5.102, "c": 22.035}, "sites": [["Ba", "3a", 0, 0, 0], ["Sb", "6c", 0, 0, 0.209], ["B", "6c", 0, 0, 0.4337], ["O", "3b", 0, 0, 0.5], ["O", "18f", 0.0282, 0.5672, 0.0749]], "relaxed_in": "r²SCAN", "starting_structure": "a calculated one, made by putting other elements into a structure from the Materials Project or the Crystallography Open Database and relaxing it with the learned potential PET-OMat"}, "ground_state": {"method": "r²SCAN", "program": "dft", "energy_above_hull_meV_per_atom": 8, "magnetic_order": "none"}, "notes_on_the_results": {"notes": ["ε∞ is 3.96 and ε₀ is 13.4, and 1/ε∞ − 1/ε₀, as a mean over directions, is 0.180. The longitudinal polar modes that screen most lie between 15 and 125 meV. One mean stands for them only roughly.", "Electrons, at a point near k = (0.34, 0.34, 0): the conductivity mass is 0.67, and α uses ⟨√m⟩² = 1.0. Summed over the polar modes, α is 3.95, and with a mean phonon of 39 meV the length √(ħ/2mω) is 9.9 Å. The polaron is bound by 162 meV, and its mass is 3.2. With the band's anisotropy, the coupling adds to the polaron's mass, to first order, as α = 5.65 would in a round band. By direction and band, the masses run from about 0.43 to 89 or more, so one mass stands for them only roughly. The polaron's mass counts as no value, since at so strong a coupling it rises steeply with any error in α, and the carrier may trap itself.", "Holes, at Γ: the conductivity mass is 1.2, and α uses ⟨√m⟩² = 1.2. Summed over the polar modes, α is 4.01, and with a mean phonon of 41 meV the length √(ħ/2mω) is 8.8 Å. The polaron is bound by 174 meV, and its mass is 3.2.", "Each band within 0.12 eV of an edge is calculated out to 0.4 Å⁻¹ from it, and interpolated smoothly between the calculated directions. The conductivity mass is from the carriers' mean squared speed in those bands, by Boltzmann's weights. Their kT is set to two fifths of the phonons' energy, so that a parabolic band's current would be carried at that energy.", "For the coupling and the range of masses, a band is taken as a parabola in each direction, which understates α and the polaron's mass where it flattens further out. Where it doesn't reach the phonons' energy, the parabola is fitted where it comes nearest to that, and is rough. In the coupling, a split-off band counts by its Boltzmann factor at 300 K, or is left out if it's over 0.04 eV away and flat in some direction. A polaron's mass is the conductivity mass times the factor that Feynman's whole solution gives for the ellipsoid that best fits its band."]}, "run_times": {"this_property": ["r²SCAN DFPT Γ-point phonons, permittivity and Born charges with their ground state (12 atoms, 64 k-points, further k-points of its own for the field's response): 96 s on 4 vCPUs (Intel Xeon Platinum 8175M).", "r²SCAN DFPT Γ-point phonons with their ground state (12 atoms, 196 k-points): 26 s on 16 vCPUs (Intel Xeon).", "r²SCAN single point with band energies (12 atoms, 64 k-points, bands at 197 k-points): 13 s on 16 vCPUs (AMD EPYC).", "r²SCAN single point with band energies, 2 runs (12 atoms, 64 k-points): 7 s (bands at 1 k-point) and 18 s (bands at 56 k-points) on 4 vCPUs.", "r²SCAN single point with band energies (12 atoms, 64 k-points, bands at 197 k-points): 73 s on 4 vCPUs (Intel Xeon).", "Together these used 23 vCPU-minutes."]}}